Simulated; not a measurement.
{"formula": "MgZr12Al3", "space_group": "P4/mmm", "property": "plasma frequency and Fermi velocity", "method": {"name": "r²SCAN", "program": "The DFT code and BoltzTraP2 26.3.1", "known_error": "In our tests on 28 metals, its plasma frequencies missed the measured ones by 13% in the median and were mostly too high, most of all in the magnets Fe and FeSn, at 1.7 and 2.6 times the measured."}, "notes": ["BoltzTraP2 interpolated the bands from 408 irreducible k-points. The sums over the Fermi surface are at 300 K, without spin–orbit coupling. The plasma frequency is Drude's, unscreened. All electrons are taken to have one mean free path λ, which isn't calculated. Correlations that make electrons heavier are left out."], "structure": {"cell": {"a": 4.404, "c": 17.587}, "sites": [["Mg", "1a", 0, 0, 0], ["Zr", "1c", 0.5, 0.5, 0], ["Zr", "1d", 0.5, 0.5, 0.5], ["Zr", "2h", 0.5, 0.5, 0.2533], ["Zr", "4i", 0, 0.5, 0.1301], ["Zr", "4i", 0, 0.5, 0.3764], ["Al", "1b", 0, 0, 0.5], ["Al", "2g", 0, 0, 0.2517]], "relaxed_in": "r²SCAN", "starting_structure": "a calculated one from the Alexandria database"}, "values": {"plasma_frequency_eV": 2.92, "rms_fermi_velocity_1e5_m_per_s": 2.85, "resistivity_times_mean_free_path_1e-16_ohm_m2": 17.6, "lowest_plasma_frequency_eV": 2.9, "highest_plasma_frequency_eV": 2.98, "resistivity_times_mean_free_path_along_best_axis_1e-16_ohm_m2": 17.5, "resistivity_times_mean_free_path_along_worst_axis_1e-16_ohm_m2": 17.7}, "ground_state": {"method": "r²SCAN", "program": "dft", "energy_above_hull_meV_per_atom": 12, "magnetic_order": "none"}, "notes_on_the_results": {"notes": ["The plasma frequency is 2.90 eV in the ab plane and 2.98 along c, with a root mean square of 2.92. On their own k-mesh, these sums have 0.86 states per eV and atom at the Fermi level.", "The resistivity times λ is 17.5 × 10⁻¹⁶ Ω m² in the ab plane and 17.7 along c, with a harmonic mean of 17.6."]}, "run_times": {"this_property": ["r²SCAN single point with band energies, 7 runs (16 atoms, 243 k-points): from 12 s (bands at 40 k-points) to 32 s (bands at 320 k-points) on 16 vCPUs (AMD EPYC), summing to 2.7 min.", "BoltzTraP2, band interpolation and Boltzmann transport, 4 runs (16 atoms, 12 bands): from 3 s (40 irreducible k-points) to 5 s (408 irreducible k-points) on 4 vCPUs (AMD EPYC), summing to 14 s.", "Together these used 44 vCPU-minutes."]}}